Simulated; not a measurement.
{"formula": "V3OF11", "space_group": "P-1", "property": "magnetic ordering temperature, exchange couplings and magnons", "method": {"name": "r²SCAN+U+rVV10 (U = 1 eV on V) fit to collinear orders' energies, with a classical Monte Carlo", "program": "The DFT code and UppASD 6.0.2", "known_error": "On oxides and fluorides with a U it was mostly too low, and came within a quarter of the measured ordering temperature for 7 of 9 in our first test but only 1 of 11 in a second, where it gave 0.1 to 2 times the measured one, and it was far too high for a ferromagnetic iodide."}, "notes": ["These values belong to the calculated collinear order, which may well not be the real one, and another order would have others.", "The couplings are from the energies of collinear orders, with the relaxed crystal held. 14 runs were made, in cells of up to 60 atoms. The k-meshes have 16 to 32 points.", "The model leaves out anisotropy, which can hold a collinear order against a small gain.", "The Curie–Weiss temperature is much rougher than an ordering temperature, and can have the wrong sign where couplings compete.", "A coupling's neighbours are the number of such pairs that an atom of its first site has, on average.", "With the same couplings, quantum spins S would have mean-field and Curie–Weiss temperatures (S + 1)/S times as large as these classical ones.", "With a U the couplings and magnons may still be too strong. Classical spins order too low, which can hide that in the temperature.", "An element's sites are numbered as they come in the structure.", "The remaining notes are on the crystal's structure and ground state.", "In our tests on five chlorides and bromides, the gap in r²SCAN with a U was up to 1.5 eV too narrow. We have tested no fluoride, whose gap may be several eV too narrow.", "r²SCAN+U+rVV10 can choose the wrong magnetic order, or give one to a crystal that really has none.", "A U can give moments to a compound with one d electron that really has none, as it does the metal SrVO₃, and VO₂, whose ions really pair."], "caution": "Some of these results are doubtful; see the notes after them.", "structure": {"cell": {"a": 4.958, "b": 5.349, "c": 13.878, "alpha": 81.51, "beta": 89.98, "gamma": 89.57}, "sites": [["V", "1a", 0, 0, 0], ["V", "1e", 0.5, 0.5, 0], ["V", "2i", 0.0217, 0.6932, 0.6689], ["V", "2i", 0.464, 0.7766, 0.3378], ["O", "2i", 0.299, 0.5201, 0.3671], ["F", "2i", 0.12, 0.0193, 0.8822], ["F", "2i", 0.1241, 0.3568, 0.2169], ["F", "2i", 0.1157, 0.6887, 0.5491], ["F", "2i", 0.1807, -0.0004, 0.3672], ["F", "2i", 0.1901, 0.6849, 0.0352], ["F", "2i", 0.2157, 0.3697, 0.702], ["F", "2i", 0.3097, 0.186, 0.0334], ["F", "2i", 0.3164, 0.8627, 0.7017], ["F", "2i", 0.378, 0.8632, 0.2165], ["F", "2i", 0.3806, 0.1832, 0.5534], ["F", "2i", 0.378, 0.5235, 0.8823]], "relaxed_in": "r²SCAN+U+rVV10 (U = 1 eV on V)", "starting_structure": "a calculated one from the Materials Project"}, "values": {"curie_temperature_K": null, "mean_field_temperature_K": null, "curie_weiss_temperature_K": -16, "model_keeps_the_order": false, "magnon_bandwidth_meV": null, "mean_spins_with_what_they_induce_μB": {"V1": 1.0, "V2": 1.0, "V3": 1.0}, "chief_couplings": [{"pair": "V1–V2", "distance_Å": 3.63, "neighbours": 2, "spins": "opposed", "J_meV": -1.77}, {"pair": "V1–V2", "distance_Å": 3.66, "neighbours": 2, "spins": "opposed", "J_meV": -1.85}, {"pair": "V3–V3", "distance_Å": 4.96, "neighbours": 2, "spins": "parallel", "J_meV": -0.55}]}, "ground_state": {"method": "r²SCAN+U+rVV10", "program": "dft", "energy_above_hull_meV_per_atom": 13, "magnetic_order": "ferrimagnetic", "kind_of_order_is_decided_in_this_method": false}, "notes_on_the_results": {"notes": ["They are fitted to E = −Σ J e·e over pairs of unit vectors, so a positive J favours parallel spins. There are 8 couplings, out to 5.3 Å, which take in those of longer bonds. Of the couplings, 5 are too small to tell from none, and taken as none. The fit has no separate term for one bond within that reach, at 5.24 Å, so its coupling is either missing or taken in by others. The fit misses the energies by 0.01 meV per spin, where those energies span 3.6 meV per spin.", "All of one atom's couplings add up to: V1 +7.23, V2 +7.23, V3 −1.09 meV. In such a sum each counts as positive where it favours this order. In the model, parallel spins lie 3.6 meV per spin above this order, with the structure held.", "Cooled in UppASD, the model ends in a spiral or canted state, 0.55 meV per spin below this order. That gain is 26.3% of the cooled state's energy. In that state the V3–V3 pairs at 4.96 Å that are parallel in this order have a mean cosine of −1.00.", "In a classical Monte Carlo (UppASD) the cooled state orders at 12 K, against 28 K in mean field. Since that state isn't the collinear order that was calculated, neither of its temperatures is given as a value. In one direction its order has next to no stiffness, since its layers or chains are hardly coupled or since couplings cancel, and a lone layer or chain of such spins never quite orders. So the Monte Carlo's figure is only an estimate: the temperature at which the order spreads across the finite sample that was simulated, or across one of its layers. Whether and where the real crystal orders would depend on its anisotropy and on quantum fluctuations, which are left out. In a ferrimagnet the Curie–Weiss temperature describes only the susceptibility far above the transition, and says little about the transition itself.", "The remaining notes are on the crystal's structure and ground state.", "Another structure of this formula, one from the Materials Project in space group Pc, lies 7 meV per atom below the crystal.", "The magnetic order is undecided, since the lowest states are too close to rank with confidence."]}, "run_times": {"this_property": ["r²SCAN+U+rVV10 single point, 14 runs (spin-polarised): from 14 s (30 atoms, 32 k-points) to 67 s (60 atoms, 16 k-points) on 16 vCPUs, summing to 6.9 min.", "UppASD, classical Heisenberg Monte Carlo temperature scan with the model's ground state (4 spins and 6 couplings per cell, supercells of some thousands of spins): 46 s on 16 vCPUs (AMD EPYC).", "Together these used 2.0 vCPU-hours."]}}